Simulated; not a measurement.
{"series": "addition to dangling bonds, as the site's atoms change (reaction: SiH₂(g) → SiH₂*; crystal: Si; face: (110); cover of the other sites: H; site: two bonded surface atoms)", "what_changes": "the site's atoms", "about": "These values are gathered from the members' own records, and the series may have further members that aren't given here. A pair of members is compared in the methods that have both. The methods disagree on it if two put it in opposite orders, each by more than any stated margin, and it's otherwise too close to tell if one is within that margin. Signs are counted likewise. A percentage is null where the mean size is within the margin. Agreement between methods doesn't show that they're right.", "quantities": [{"quantity": "the largest rise on the whole way from the reactants to the products, any desorption included, in eV", "methods_and_checks": ["Plane-wave PAW DFT on slabs in the DFT code, with no zero-point terms. A learned potential proposed the structures, r²SCAN+rVV10 converged them, and any other method is a single point on those. This sort of step missed our check against measurements. Against the measured activation energy of acetylene's sticking on Si(001), with zero-point terms added and the lowest of our mechanisms, r²SCAN+rVV10 was 0.50 eV too low (311% of its size). On the same structures the error was 0.48 eV (302%) in HSE06-D3(BJ), 0.41 eV (255%) in rev-vdW-DF2, 0.01 eV (6%) in RPBE. An apparent activation energy of sticking is only a rough measure of the saddle's energy from the gas. RPBE has no dispersion term, so can put a state that dispersion binds, as it does a large adsorbed molecule, far too high. The methods' agreement is therefore also counted without it. A value “on a cluster” is a hybrid's on the slab, corrected to the named method on a cluster that is cut from it, and so isn't independent of that hybrid's."], "members": [{"member": "at two bonded surface atoms (bare Ge and bare Ge)", "note": "No saddle was found. Its own record lists a doubt.", "r²SCAN+rVV10": 0.0}, {"member": "at two bonded surface atoms (bare Si and bare Si)", "note": "No saddle was found. Its own record lists a doubt.", "r²SCAN+rVV10": 0.0}]}, {"quantity": "the reaction energy, in eV", "methods_and_checks": ["Plane-wave PAW DFT on slabs in the DFT code, with no zero-point terms. A learned potential proposed the structures, r²SCAN+rVV10 converged them, and any other method is a single point on those. This sort of step missed our check against measurements. Against the measured activation energy of acetylene's sticking on Si(001), with zero-point terms added and the lowest of our mechanisms, r²SCAN+rVV10 was 0.50 eV too low (311% of its size). On the same structures the error was 0.48 eV (302%) in HSE06-D3(BJ), 0.41 eV (255%) in rev-vdW-DF2, 0.01 eV (6%) in RPBE. An apparent activation energy of sticking is only a rough measure of the saddle's energy from the gas. RPBE has no dispersion term, so can put a state that dispersion binds, as it does a large adsorbed molecule, far too high. The methods' agreement is therefore also counted without it. A value “on a cluster” is a hybrid's on the slab, corrected to the named method on a cluster that is cut from it, and so isn't independent of that hybrid's."], "members": [{"member": "at two bonded surface atoms (bare Ge and bare Ge)", "note": "Its own record lists a doubt.", "r²SCAN+rVV10": -3.02, "CCSD(T) on a cluster": -2.84, "HSE06-D3(BJ)": -2.98, "rev-vdW-DF2": -2.51, "RPBE": -2.12, "ωB97M-V on a cluster": -2.7}, {"member": "at two bonded surface atoms (bare Si and bare Si)", "note": "Its own record lists a doubt.", "r²SCAN+rVV10": -3.54, "CCSD(T) on a cluster": -3.22, "HSE06-D3(BJ)": -3.48, "rev-vdW-DF2": -3.1, "RPBE": -2.77, "ωB97M-V on a cluster": -3.14}], "agreement": {"margin": 0.03, "all methods but CCSD(T) on a cluster and RPBE and ωB97M-V on a cluster": {"on_each_member's_sign": {"agree": 2, "disagree": 0}, "on_each_pair's_order": {"agree": 1, "disagree": 0}}, "all methods": {"on_each_member's_sign": {"agree": 2, "disagree": 0}, "on_each_pair's_order": {"agree": 1, "disagree": 0}}, "HSE06-D3(BJ) against r²SCAN+rVV10": {"on_each_member's_sign": {"agree": 2, "disagree": 0}, "on_each_pair's_order": {"agree": 1, "disagree": 0}, "mean_difference": 0.05, "mean_absolute_difference_as_percent_of_the_mean_size": 1.5, "mean_absolute_difference_in_changes_between_members_as_percent_of_their_mean_size": 3.8}, "rev-vdW-DF2 against r²SCAN+rVV10": {"on_each_member's_sign": {"agree": 2, "disagree": 0}, "on_each_pair's_order": {"agree": 1, "disagree": 0}, "mean_difference": 0.475, "mean_absolute_difference_as_percent_of_the_mean_size": 14.5, "mean_absolute_difference_in_changes_between_members_as_percent_of_their_mean_size": 13.5}, "CCSD(T) on a cluster against r²SCAN+rVV10": {"on_each_member's_sign": {"agree": 2, "disagree": 0}, "on_each_pair's_order": {"agree": 1, "disagree": 0}, "mean_difference": 0.25, "mean_absolute_difference_as_percent_of_the_mean_size": 7.6, "mean_absolute_difference_in_changes_between_members_as_percent_of_their_mean_size": 26.9}, "RPBE against r²SCAN+rVV10": {"on_each_member's_sign": {"agree": 2, "disagree": 0}, "on_each_pair's_order": {"agree": 1, "disagree": 0}, "mean_difference": 0.835, "mean_absolute_difference_as_percent_of_the_mean_size": 25.5, "mean_absolute_difference_in_changes_between_members_as_percent_of_their_mean_size": 25.0}, "ωB97M-V on a cluster against r²SCAN+rVV10": {"on_each_member's_sign": {"agree": 2, "disagree": 0}, "on_each_pair's_order": {"agree": 1, "disagree": 0}, "mean_difference": 0.36, "mean_absolute_difference_as_percent_of_the_mean_size": 11.0, "mean_absolute_difference_in_changes_between_members_as_percent_of_their_mean_size": 15.4}}}]}